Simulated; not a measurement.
{"formula": "YCuPO", "space_group": "P4/nmm", "property": "Bader charges", "method": {"name": "r²SCAN, with Bader's analysis of the density", "program": "our DFT code", "known_error": "In our tests on over 100 crystals, our DFT code's and VASP's mean charges of an element differed by 0.01 e in the median, and by about 0.3 e at most, in perchlorates, where our DFT code's match a calculation with all the electrons."}, "notes": ["A Bader charge is not an oxidation state: in a salt it's usually smaller, and in an alloy it also counts how the atoms share the space.", "Our own script averages the atoms' charges, and gives any maximum of the density on a bond between two like atoms of a non-metal or metalloid to those atoms.", "Electrons between the atoms, as in an electride, count as an atom's unless the density has a maximum there."], "structure": {"origin_choice": 2, "cell": {"a": 3.859, "c": 8.208}, "sites": [["Y", "2c", 0.25, 0.25, 0.364], ["Cu", "2a", 0.75, 0.25, 0], ["P", "2c", 0.25, 0.25, 0.842], ["O", "2b", 0.75, 0.25, 0.5]], "relaxed_in": "r²SCAN", "starting_structure": "a calculated one from the Open Quantum Materials Database"}, "values": {"mean_charges_e": {"Y": 2.14, "Cu": 0.25, "P": -0.98, "O": -1.41}, "mean_basin_volumes_Å3": {"Y": 13.3, "Cu": 12.4, "P": 22.7, "O": 12.6}}, "ground_state": {"method": "r²SCAN", "program": "our DFT code", "energy_above_hull_meV_per_atom": 49, "magnetic_order": "none"}, "run_times": {"this_property": ["Our DFT code, r²SCAN single point with Bader charges (8 atoms, 726 k-points): 18 s on 4 vCPUs (AMD EPYC)."]}}